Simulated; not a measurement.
{"formula": "La2CuIn", "space_group": "P4/mmm", "property": "magnetic moments under pressure", "method": {"name": "r²SCAN, from cells of slightly less and more volume with the shape and atoms relaxed, at 0 K", "program": "dft", "known_error": "In our tests of r²SCAN on three strongly magnetic metals, the net moment's fall with pressure was within 12% of the measured one in two of them, but three times too small in YFe₂, and in 29 crystals whose d ln m/d ln V was 1 or more, another meta-GGA found no magnetic order in half, and typically differed by a factor of two in the rest."}, "caution": "The crystal's structure or ground state is in some doubt; see the notes after the results.", "values": {"log_moment_slope_with_log_volume": -0.42, "hydrostatic_bulk_modulus_GPa": 51.5}, "structure": {"cell": {"a": 3.719, "c": 7.953}, "sites": [["La", "2g", 0, 0, 0.2225], ["Cu", "1c", 0.5, 0.5, 0], ["In", "1d", 0.5, 0.5, 0.5]], "relaxed_in": "r²SCAN", "starting_structure": "a guess, made by putting other elements into a structure that a learned potential had relaxed, and scaling its cell"}, "ground_state": {"method": "r²SCAN", "program": "dft", "energy_above_hull_meV_per_atom": 65, "magnetic_order": "ferromagnetic", "kind_of_order_is_decided_in_this_method": false}, "notes_on_the_results": {"notes": ["With 2% less and more volume (steps of 0.02 in ln V), and the shape and atoms relaxed, in the same magnetic order, the pressure changes by +1.07 and −0.99 GPa, which is a bulk modulus of 51.5 GPa. Each 1% of volume changes a by 0.36% and c by 0.28%.", "The integral of the spin density's size, which is 0.13 μB per atom, changes by +0.71% when squeezed and by −0.95% when stretched, so d ln m/d ln V is −0.42. The net moment changes by +0.005 and −0.006 μB per formula unit.", "The remaining notes are on the crystal's structure and ground state.", "The magnetic order is undecided, since a rougher run with opposed spins, which are slight within the atomic spheres, ended near or below parallel spins and wasn't followed up. DFT often gives a metal weak moments that the real one lacks, so this one's may not be real."]}, "run_times": {"this_property": ["r²SCAN relaxation in a fixed cell, 5 runs (4 atoms, 1,960 k-points, spin-polarised): from 19 s (1 step) to 47 s (3 steps) on 16 vCPUs (Intel Xeon), summing to 2.3 min."]}}